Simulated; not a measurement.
{"formula": "Cr8Mn", "space_group": "I4/mmm", "property": "altermagnetism and spin splitting", "method": {"name": "r²SCAN", "program": "dft", "known_error": "Its classing of a given order agreed with a second analysis for all 137 antiferromagnets in our tests, so it is as sure as the calculated order and structure."}, "notes": ["The remaining notes are on the crystal's structure and ground state.", "r²SCAN puts the magnetic metals Cr, Fe and Co too low in energy beside many of their compounds, so one that has been made can seem unstable, most of all where that element is among its competing phases.", "r²SCAN can give a metal moments that are too large, or that the real one lacks, and can choose the wrong order.", "r²SCAN's large moments on Cr made several metals' volumes over 5% too large in our tests."], "structure": {"cell": {"a": 8.919, "c": 2.971}, "sites": [["Cr", "8h", 0.3325, 0.3325, 0], ["Cr", "8i", 0.3332, 0, 0], ["Mn", "2a", 0, 0, 0]], "relaxed_in": "r²SCAN", "starting_structure": "a calculated one from the Alexandria database"}, "values": {"is_altermagnet": false, "largest_spin_moment_within_a_sphere_μB": 3.43}, "ground_state": {"method": "r²SCAN", "program": "dft", "energy_above_hull_meV_per_atom": 18, "magnetic_order": "antiferromagnetic"}, "notes_on_the_results": {"notes": ["In the calculated order, spins are opposed in all of the Cr1–Cr1 pairs at 2.56 Å and in all of the Cr1–Cr2 pairs at 2.57 Å. An element's sites are numbered as they come in the structure. The real crystal's pattern can be another.", "It isn't an altermagnet, since a translation takes one spin's atoms to the other's, which makes the two spins' bands the same at every k-point. None of the orders that were searched is one."]}}